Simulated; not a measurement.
{"formula": "TlIn2CrBr6", "space_group": "P2_1/c", "property": "electric field gradients and quadrupole couplings", "method": {"name": "r²SCAN+U+rVV10 (U = 1 eV on Cr)", "program": "dft", "known_error": "In our tests on 74 crystals, none a known magnet or with a U, 83 quadrupole couplings lay typically 10% from the measured ones, but small ones can be far off, and in four salts with nearly degenerate d orbitals Fe's Mössbauer splittings were mostly 1.6 to 3 times too large."}, "notes": ["The gradients are for atoms at rest. Vzz is the tensor's principal value of largest size. A coupling is the size of eQVzz/h, for the isotope's tabulated quadrupole moment Q (Stone, IAEA, INDC(NDS)-0833, 2021). A site's number counts its element's sites in the structure's order.", "Spin–orbit coupling is left out, which can move the gradients at and beside Tl and In. In our tests it moved some heavy elements' by next to nothing, and Bi's in Bi₂Se₃ by over half.", "We haven't compared a gradient at Tl with measurement, so the known error doesn't cover it.", "The gradients are those of the magnetic state, whose order, uneven filling of the orbitals or slight distortion can give a site a gradient or an asymmetry that the structure's symmetry forbids. Where it makes a site's atoms differ, the largest is given. An NQR line leaves out the hyperfine field of that order, which would split it.", "The remaining notes are on the crystal's structure and ground state.", "In our tests on five chlorides and bromides, the gap in r²SCAN with a U was up to 1.5 eV too narrow.", "r²SCAN+U+rVV10 can choose the wrong magnetic order, or give one to a crystal that really has none."], "structure": {"cell": {"a": 6.901, "b": 8.598, "c": 11.736, "beta": 118.09}, "sites": [["Tl", "2a", 0, 0, 0], ["In", "4e", 0.1883, 0.081, 0.7463], ["Cr", "2d", 0.5, 0, 0.5], ["Br", "4e", 0.1636, 0.1468, 0.4731], ["Br", "4e", 0.28, 0.7484, 0.9167], ["Br", "4e", 0.4189, 0.0787, 0.275]], "relaxed_in": "r²SCAN+U+rVV10 (U = 1 eV on Cr)", "starting_structure": "a calculated one from the Alexandria database"}, "values": {"sites": {"Tl": {"Vzz_1e21_V_per_m2": -6.49, "asymmetry": 0.64}, "In": {"Vzz_1e21_V_per_m2": 1.58, "asymmetry": 0.21, "isotope": "115In", "quadrupole_coupling_size_MHz": 29.4, "highest_NQR_line_MHz": 4.89}, "Cr": {"Vzz_1e21_V_per_m2": 0.79, "asymmetry": 0.77, "isotope": "53Cr", "quadrupole_coupling_size_MHz": 2.87, "highest_NQR_line_MHz": 1.57}, "Br1": {"Vzz_1e21_V_per_m2": 20.3, "asymmetry": 0.41, "Vzz_axis": "towards a neighbouring Cr", "isotope": "79Br", "quadrupole_coupling_size_MHz": 151, "highest_NQR_line_MHz": 77.8}, "Br2": {"Vzz_1e21_V_per_m2": 25.5, "asymmetry": 0.29, "Vzz_axis": "towards a neighbouring Cr", "isotope": "79Br", "quadrupole_coupling_size_MHz": 191, "highest_NQR_line_MHz": 96.6}, "Br3": {"Vzz_1e21_V_per_m2": 19.6, "asymmetry": 0.61, "Vzz_axis": "towards a neighbouring Cr", "isotope": "79Br", "quadrupole_coupling_size_MHz": 146, "highest_NQR_line_MHz": 77.6}}}, "ground_state": {"method": "r²SCAN+U+rVV10", "program": "dft", "energy_above_hull_meV_per_atom": 59, "magnetic_order": "ferromagnetic"}, "notes_on_the_results": {"notes": ["By Löwdin's projections, Br1's p orbital along the axis of Vzz holds 1.68 electrons, and the two across it 1.83 each on average; Br2's p orbital along the axis of Vzz holds 1.65 electrons, and the two across it 1.86 each on average; Br3's p orbital along the axis of Vzz holds 1.68 electrons, and the two across it 1.83 each on average. These counts move charge from anions to cations, so they compare only between sites with like neighbours, and to about 0.03 electron. In our tests such counts followed large changes of a gradient, but not always those of about 10%."]}, "run_times": {"this_property": ["r²SCAN+U+rVV10 single point with electric field gradients (20 atoms, 96 k-points, spin-polarised): 85 s on 16 vCPUs (Intel Xeon).", "r²SCAN+U+rVV10 single point (20 atoms, 96 k-points, spin-polarised): 72 s on 16 vCPUs (Intel Xeon).", "Together these used 42 vCPU-minutes."]}}